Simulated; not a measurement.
{"formula": "Y2Ni3AuGe4", "space_group": "P-4m2", "property": "relaxed structure and formation energy", "method": {"name": "r²SCAN", "program": "dft", "known_error": "On alloys and other crystals with few anions or none in our tests, it missed measured formation enthalpies by 0.05 eV per atom and volumes by 1.5% on average. Its competing phases and elements may have used any of our builds. Put on one zero, their energies agreed within 0.13 meV per atom in nine of ten, but about one magnetic run in fifty ended in another state."}, "notes": ["A learned potential took the relaxation's first steps, and DFT finished it. No distortion of lower symmetry was looked for, except any that an order of spins or orbitals brings, so the crystal may be unstable against one.", "The values with spin–orbit coupling rest on a further run, with no atom moved. All the others leave it out.", "The hull is built from a list of measured and predicted phases of these elements, in the same method. Most of those were relaxed by a learned potential and then loosely by DFT, which in a few left the potential's cell as it was.", "In our tests the cohesive energies of 22 transition metals missed by 0.4 eV per atom on average, and a compound carries its elements' errors in proportion.", "The states at the Fermi level are averaged over about 0.1 eV.", "A label such as Ni1 counts that element's sites, in the structure's order.", "The formation energy is relative to hcp Y (ferromagnetic in r²SCAN, unlike the real metal; the moments lower that metal by about 40 meV per Y atom), ferromagnetic fcc Ni, fcc Au and diamond Ge.", "Our list of phases has no other structure of this formula, so none was compared."], "values": {"formation_energy_eV_per_atom": -0.667, "energy_above_hull_meV_per_atom": 19, "cohesive_energy_eV_per_atom": 4.78, "band_gap_eV": 0.0, "states_at_fermi_level_per_eV_per_atom": 0.42, "unenhanced_sommerfeld_coefficient_mJ_per_K2_per_mol_of_atoms": 1.0, "density_g_per_cm3": 8.41, "volume_Å3_per_atom": 16.61, "magnetic_order": "none", "formation_energy_with_spin_orbit_eV_per_atom": -0.675, "band_gap_with_spin_orbit_eV": 0.0, "states_at_fermi_level_with_spin_orbit_per_eV_per_atom": 0.43, "dimensions_of_bonding": 3, "is_polar": false, "nearest_neighbours_Å": {"Ni–Ge": 2.3, "Au–Ge": 2.52, "Y–Ge": 3.1}, "neighbours": {"Y": "8 Ge (4 at 3.10 and 4 at 3.14 Å), 6 Ni (4 at 3.16 and 2 at 3.26 Å) and 2 Au at 3.26 Å", "Ni1": "4 Ge at 2.52 Å, 4 Au at 2.91 Å and 4 Y at 3.26 Å", "Ni2": "5 Ge (1 at 2.30 and 4 at 2.35 Å) and 4 Y at 3.16 Å", "Au": "4 Ge at 2.52 Å, 4 Ni at 2.91 Å and 4 Y at 3.26 Å", "Ge1 and Ge2": "4 Ni at 2.35 Å, 4 Ge at 2.91 Å and 4 Y at 3.14 Å", "Ge3": "3 Ni (1 at 2.30 and 2 at 2.52 Å), 2 Au at 2.52 Å and 4 Y at 3.10 Å"}, "shortest_distances_of_other_pairs_Å": {"Ni–Ni": 3.7}, "lowest_mixture_of_other_formulas": [{"formula": "YNi2Ge2", "space_group": "I4/mmm", "share_of_atoms": 0.5, "formation_energy_eV_per_atom": -0.717, "structure_is_from": "the Materials Project"}, {"formula": "YAuGe", "space_group": "P6_3mc", "share_of_atoms": 0.3, "formation_energy_eV_per_atom": -0.919, "structure_is_from": "the Materials Project"}, {"formula": "NiGe", "space_group": "Pnma", "share_of_atoms": 0.2, "formation_energy_eV_per_atom": -0.263, "structure_is_from": "the Materials Project"}], "energy_above_that_mixture_meV_per_atom": 19}, "structure": {"cell": {"a": 4.116, "c": 9.805}, "sites": [["Y", "2g", 0, 0.5, 0.2576], ["Ni", "1a", 0, 0, 0], ["Ni", "2g", 0, 0.5, 0.6167], ["Au", "1b", 0.5, 0.5, 0], ["Ge", "1c", 0.5, 0.5, 0.5], ["Ge", "1d", 0, 0, 0.5], ["Ge", "2g", 0, 0.5, 0.8511]], "relaxed_in": "r²SCAN", "before_relaxation": {"source": "a calculated one from the Alexandria database", "space_group": "P-4m2", "cell": {"a": 4.158, "c": 9.874}, "sites": [["Y", "2g", 0, 0.5, 0.2572], ["Ni", "1a", 0, 0, 0], ["Ni", "2g", 0, 0.5, 0.6174], ["Au", "1b", 0.5, 0.5, 0], ["Ge", "1c", 0.5, 0.5, 0.5], ["Ge", "1d", 0, 0, 0.5], ["Ge", "2g", 0, 0.5, 0.8517]]}}, "notes_on_the_results": {"notes": ["No lower state came from starting with parallel or opposed spins. The first, coarse run had moments, which died in the relaxation."]}, "run_times": {"relaxation_and_ground_state": ["The learned potential PET-OMat, first guess at the structure, which DFT may not use (10 atoms): 8 s on 4 vCPUs (AMD EPYC).", "r²SCAN single point, 10 runs: from 9 s (10 atoms, 200 k-points, light settings) to 48 s (20 atoms, 98 k-points, spin-polarised, light settings) on 4 vCPUs (AMD EPYC), summing to 3.8 min.", "r²SCAN single point (20 atoms, 128 k-points, spin-polarised, light settings): 30 s on 16 vCPUs (AMD EPYC).", "r²SCAN relaxation, 2 runs (10 atoms, 256 k-points, spin-polarised, 5 steps): 21 to 23 s each on 16 vCPUs (AMD EPYC).", "r²SCAN single point with band energies (10 atoms, 256 k-points, bands at 144 k-points): 16 s on 16 vCPUs (AMD EPYC).", "r²SCAN single point with density of states (10 atoms, 147 k-points, 1,176-point k-mesh for the density of states): 31 s on 4 vCPUs (AMD EPYC).", "r²SCAN+SOC single point with density of states (10 atoms, 147 k-points, 1,176-point k-mesh for the density of states): 36 s on 16 vCPUs (AMD EPYC).", "Together these used 51 vCPU-minutes."]}}